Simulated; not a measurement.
{"formula": "Sr3ZnSn3", "space_group": "C2/m", "property": "electric field gradients and quadrupole couplings", "method": {"name": "r²SCAN", "program": "dft", "known_error": "In our tests on 74 crystals, 83 quadrupole couplings of various elements lay typically 10% from the measured ones, and within 25% four times in five, though small ones can be far off."}, "notes": ["The gradients are for atoms at rest. Vzz is the tensor's principal value of largest size. A coupling is the size of eQVzz/h, for the isotope's tabulated quadrupole moment Q (Stone, IAEA, INDC(NDS)-0833, 2021). A site's number counts its element's sites in the structure's order.", "Spin–orbit coupling is left out, which can move the gradients at and beside Sn. In our tests it moved some heavy elements' by next to nothing, and Bi's in Bi₂Se₃ by over half."], "caution": "Some of these results are doubtful; see the notes after them.", "values": {"sites": {"Sr1": {"Vzz_1e21_V_per_m2": 4.06, "asymmetry": 0.1, "isotope": "87Sr", "quadrupole_coupling_size_MHz": 29.9, "highest_NQR_line_MHz": 4.98}, "Sr2": {"Vzz_1e21_V_per_m2": -0.97, "asymmetry": 0.48, "isotope": "87Sr", "quadrupole_coupling_size_MHz": 7.13, "highest_NQR_line_MHz": 1.17}, "Sr3": {"Vzz_1e21_V_per_m2": 1.81, "asymmetry": 0.85, "isotope": "87Sr", "quadrupole_coupling_size_MHz": 13.3, "highest_NQR_line_MHz": 2.08}, "Zn": {"Vzz_1e21_V_per_m2": -1.88, "asymmetry": 0.38, "Vzz_axis": "towards a neighbouring Sn", "isotope": "67Zn", "quadrupole_coupling_size_MHz": 5.55, "highest_NQR_line_MHz": 1.62}, "Sn1": {"Vzz_1e21_V_per_m2": 13.6, "asymmetry": 0.73}, "Sn2": {"Vzz_1e21_V_per_m2": -20.1, "asymmetry": 0.66}, "Sn3": {"Vzz_1e21_V_per_m2": 17.6, "asymmetry": 0.88}}}, "structure": {"cell": {"a": 11.766, "b": 5.011, "c": 15.863, "beta": 110.84}, "sites": [["Sr", "4i", 0.0374, 0, 0.3851], ["Sr", "4i", 0.0948, 0, 0.9204], ["Sr", "4i", 0.2447, 0, 0.2299], ["Zn", "4i", 0.2589, 0, 0.6011], ["Sn", "4i", 0.3627, 0, 0.4608], ["Sn", "4i", 0.3837, 0, 0.9228], ["Sn", "4i", 0.4569, 0, 0.762]], "relaxed_in": "r²SCAN", "starting_structure": "a calculated one from the Alexandria database"}, "ground_state": {"method": "r²SCAN", "program": "dft", "energy_above_hull_meV_per_atom": 32, "magnetic_order": "none"}, "notes_on_the_results": {"notes": ["At Sr1, Sr2, Sr3, Sn1, Sn2 and Sn3, a coarser mesh of k-points may change the gradient by up to a quarter, or by 0.04 × 10²¹ V/m² where it is small.", "Where the asymmetry is near 1, Vzz's sign and axis say little."]}, "run_times": {"this_property": ["r²SCAN single point with electric field gradients, 2 runs (14 atoms): 14 s (240 k-points) and 39 s (432 k-points) on 16 vCPUs."]}}